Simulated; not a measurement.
{"formula": "Sb2AsSe2", "space_group": "C2/m", "property": "band gap under pressure", "method": {"name": "r²SCAN+rVV10, from cells of slightly less and more volume with the shape and atoms relaxed, at 0 K", "program": "dft", "known_error": "In our tests of r²SCAN on nine mostly stiff crystals without moments, the gap's dE/d ln V was on average 1.0 eV from the measured one and its dE/dP 7 meV per GPa, though a soft crystal's error per GPa can be many times that."}, "notes": ["Its molecules, chains or layers are only weakly bound to one another, so the modulus, and any slope per GPa, is rough.", "The remaining notes are on the crystal's structure and ground state.", "The ground state's two gaps alone don't show whether spin–orbit coupling has inverted the bands."], "caution": "Some of these results are doubtful; see the notes after them.", "structure": {"cell": {"a": 11.144, "b": 4.035, "c": 12.978, "beta": 114.29}, "sites": [["Sb", "4i", 0.0875, 0, 0.3982], ["Sb", "4i", 0.288, 0, 0.837], ["As", "4i", 0.1145, 0, 0.0117], ["Se", "4i", 0.328, 0, 0.4207], ["Se", "4i", 0.4805, 0, 0.77]], "relaxed_in": "r²SCAN+rVV10", "starting_structure": "a calculated one, made by putting other elements into a structure from the Materials Project or the Crystallography Open Database and relaxing it with the learned potential PET-OMat"}, "values": {"gap_slope_with_pressure_meV_per_GPa": -93.6, "gap_slope_with_log_volume_eV": 2.8, "least_direct_gap_slope_with_log_volume_eV": 2.93, "hydrostatic_bulk_modulus_GPa": 29.9}, "ground_state": {"method": "r²SCAN+rVV10", "program": "dft", "energy_above_hull_meV_per_atom": 0, "band_gap_eV": 0.11, "band_gap_with_spin_orbit_eV": 0.1, "magnetic_order": "none"}, "notes_on_the_results": {"notes": ["With 1% less and more volume (steps of 0.01 in ln V), and the shape and atoms relaxed, the pressure changes by +0.31 and −0.29 GPa, which is a bulk modulus of 29.9 GPa. Each 1% of volume changes a by 0.44%, b by 0.08% and c by 0.55%, and the angles too.", "The r²SCAN+rVV10 gap changes by −27 meV when squeezed and by +29 meV when stretched, so dE/d ln V is 2.80 eV and dE/dP is −93.6 meV per GPa.", "The least direct gap changes by −29 meV when squeezed and by +30 meV when stretched, so its dE/d ln V is 2.93 eV and its dE/dP is −98.1 meV per GPa.", "Spin–orbit coupling may invert the bands, and these values, which leave it out, could then be far off.", "The remaining notes are on the crystal's structure and ground state.", "In r²SCAN+rVV10, a gap as narrow as this crystal's is often half the real one, or less."]}, "run_times": {"this_property": ["r²SCAN+rVV10 relaxation in a fixed cell, 7 runs (10 atoms, 180 k-points): from 10 s (1 step) to 25 s (6 steps) on 16 vCPUs (AMD EPYC), summing to 2.2 min.", "r²SCAN+rVV10 single point with band energies, 3 runs (10 atoms, 108 k-points, bands at 146 k-points): 10 to 12 s each on 16 vCPUs (AMD EPYC), summing to 34 s.", "Together these used 45 vCPU-minutes."]}}